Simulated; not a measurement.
{"material": "amorphous Ge₀.₆Hf₀.₄O₁.₂₂N₀.₅₂ on 4H-SiC", "family": "amorphous insulators on GaN and silicon carbide", "design": {"channel": "4H-SiC", "host": "Ge", "guest": "Hf", "share": 0.4, "nitrogen": 0.3}, "what": "one periodic stack of amorphous Ge₀.₆Hf₀.₄O₁.₂₂N₀.₅₂ and 4H-SiC(0001), with two interfaces", "formula": "Hf16C120Ge24H24N24O56Si120", "method": "Quenched from the melt with the learned potential PET-MAD, and partly relaxed in r²SCAN with the channel's inner planes held. The barriers use this stack's line-up, HSE06 edges for the channel, and dielectric-dependent PBE0 edges for the vibrating glass. The channel is two mirrored halves, whose backs are capped with hydrogen and face each other across a gap.", "check_against_measurements": {"summary": "Barriers for holes were compared with 18 photoemission values from three groups, mostly of simple oxides on GaN. A change of insulator within one group's values was 0.63 eV off, against 1.03 eV for predicting no change, but among the metal oxides alone it was hardly better than predicting no change. Barriers for electrons failed the same check (1.6 eV off, no better than no change), and oxynitrides, the interface's own dipole and the other properties are unchecked.", "properties": {"barrier for holes": {"bar": "missed, with an error in a change of 0.63 eV, where 0.5 was allowed and predicting no change gives 1.03", "least_change_taken_as_resolved": "0.65 eV"}}, "failed": {"barrier for electrons": "an error in a change of 1.63 eV, against a bar of 0.50 and 1.60 for predicting no change"}}, "known_limit": "Against 12 measured cases on GaN and SiC, ten of this method's conduction edges were within about 0.8 eV, as often high as low. MgO's was about 3 eV too low, and that of an oxide of Al and Ti 1.5 eV too high. So a change in the barrier for electrons between insulators was no better than predicting none.", "caveats": ["By our own rule, a cell is partly crystallised if its cations' strongest Bragg peak is over half a perfect crystal's. Glassy ones have 0.15 to 0.4 of it, and some lie between.", "The hybrid's gaps of these glasses can miss those of real films by about 2 eV either way. Silica's is 9.9 eV against a measured 8.9 (Afanas'ev and Stesmans, 2000), and MgO's barriers on GaN are 2.3 eV for holes and 0.1 for electrons, against a measured 1.2 and 2.8 (Supardan and colleagues, 2019)."], "quench_ps": 13.8, "partly_crystallised": false, "strongest_bragg_peak_of_the_cations": 0.221, "barriers_ev": {"electrons": 0.302, "holes": 1.301}, "r2scan_gap_at_one_k_point_ev": 2.283, "largest_force_left_ev_angstrom": 0.114, "structure_from_learned_potential": {"lattice_angstrom": [[9.228, 5.328, 0.0], [-9.228, 5.328, 0.0], [0.0, 0.0, 45.951]], "sites_fractional": [["Si", 0.9932, 0.4955, 0.598], ["Si", 0.1588, 0.8295, 0.5963], ["Si", 0.999, 0.9969, 0.5934], ["Si", 0.1646, 0.3358, 0.5975], ["Si", 0.3362, 0.6665, 0.5969], ["Si", 0.3338, 0.1694, 0.5959], ["Si", 0.4949, 0.4989, 0.5957], ["Si", 0.6657, 0.8329, 0.5957], ["Si", 0.4954, 0.9937, 0.598], ["Si", 0.6615, 0.3353, 0.5969], ["Si", 0.8288, 0.6657, 0.5941], ["Si", 0.837, 0.1609, 0.5982], ["C", 0.1648, 0.6631, 0.5845], ["C", 0.3305, 0.9986, 0.5838], ["C", 0.166, 0.1691, 0.5832], ["C", 0.3297, 0.4987, 0.5825], ["C", 0.4983, 0.832, 0.5822], ["C", 0.4987, 0.3343, 0.5818], ["C", 0.6619, 0.6644, 0.5821], ["C", 0.8324, 0.9981, 0.5815], ["C", 0.6663, 0.1658, 0.5861], ["C", 0.8305, 0.498, 0.5827], ["C", 0.9965, 0.8303, 0.5807], ["C", 0.9975, 0.3318, 0.5839], ["Si", 0.1664, 0.6658, 0.5424], ["Si", 0.333, 0.9996, 0.5422], ["Si", 0.1669, 0.1679, 0.5417], ["Si", 0.3324, 0.4998, 0.5415], ["Si", 0.4994, 0.833, 0.5416], ["Si", 0.5001, 0.3337, 0.5412], ["Si", 0.6655, 0.6662, 0.5413], ["Si", 0.8328, 0.9999, 0.5411], ["Si", 0.6668, 0.1664, 0.5429], ["Si", 0.8329, 0.4992, 0.5416], ["Si", 0.9995, 0.8327, 0.5406], ["Si", 0.9996, 0.333, 0.5422], ["C", 0.1667, 0.5, 0.528], ["C", 0.3333, 0.8333, 0.528], ["C", 0.1667, 1.0, 0.528], ["C", 0.3333, 0.3333, 0.528], ["C", 0.5, 0.6667, 0.528], ["C", 0.5, 0.1667, 0.528], ["C", 0.6667, 0.5, 0.528], ["C", 0.8333, 0.8333, 0.528], ["C", 0.6667, 1.0, 0.528], ["C", 0.8333, 0.3333, 0.528], ["C", 0.0, 0.6667, 0.528], ["C", 0.0, 0.1667, 0.528], ["Si", 0.1667, 0.5, 0.4868], ["Si", 0.3333, 0.8333, 0.4868], ["Si", 0.1667, 1.0, 0.4868], ["Si", 0.3333, 0.3333, 0.4868], ["Si", 0.5, 0.6667, 0.4868], ["Si", 0.5, 0.1667, 0.4868], ["Si", 0.6667, 0.5, 0.4868], ["Si", 0.8333, 0.8333, 0.4868], ["Si", 0.6667, 1.0, 0.4868], ["Si", 0.8333, 0.3333, 0.4868], ["Si", 0.0, 0.6667, 0.4868], ["Si", 0.0, 0.1667, 0.4868], ["C", 0.1667, 0.6667, 0.4731], ["C", 0.3333, 0.0, 0.4731], ["C", 0.1667, 0.1667, 0.4731], ["C", 0.3333, 0.5, 0.4731], ["C", 0.5, 0.8333, 0.4731], ["C", 0.5, 0.3333, 0.4731], ["C", 0.6667, 0.6667, 0.4731], ["C", 0.8333, 0.0, 0.4731], ["C", 0.6667, 0.1667, 0.4731], ["C", 0.8333, 0.5, 0.4731], ["C", 0.0, 0.8333, 0.4731], ["C", 0.0, 0.3333, 0.4731], ["Si", 0.1667, 0.6667, 0.432], ["Si", 0.3333, 0.0, 0.432], ["Si", 0.1667, 0.1667, 0.432], ["Si", 0.3333, 0.5, 0.432], ["Si", 0.5, 0.8333, 0.432], ["Si", 0.5, 0.3333, 0.432], ["Si", 0.6667, 0.6667, 0.432], ["Si", 0.8333, 0.0, 0.432], ["Si", 0.6667, 0.1667, 0.432], ["Si", 0.8333, 0.5, 0.432], ["Si", 0.0, 0.8333, 0.432], ["Si", 0.0, 0.3333, 0.432], ["C", 1.0, 0.5, 0.4184], ["C", 0.1667, 0.8333, 0.4184], ["C", 0.0, 0.0, 0.4184], ["C", 0.1667, 0.3333, 0.4184], ["C", 0.3333, 0.6667, 0.4184], ["C", 0.3333, 0.1667, 0.4184], ["C", 0.5, 0.5, 0.4184], ["C", 0.6667, 0.8333, 0.4184], ["C", 0.5, 1.0, 0.4184], ["C", 0.6667, 0.3333, 0.4184], ["C", 0.8333, 0.6667, 0.4184], ["C", 0.8333, 0.1667, 0.4184], ["Si", 1.0, 0.5, 0.3772], ["Si", 0.1667, 0.8333, 0.3772], ["Si", 0.0, 0.0, 0.3772], ["Si", 0.1667, 0.3333, 0.3772], ["Si", 0.3333, 0.6667, 0.3772], ["Si", 0.3333, 0.1667, 0.3772], ["Si", 0.5, 0.5, 0.3772], ["Si", 0.6667, 0.8333, 0.3772], ["Si", 0.5, 1.0, 0.3772], ["Si", 0.6667, 0.3333, 0.3772], ["Si", 0.8333, 0.6667, 0.3772], ["Si", 0.8333, 0.1667, 0.3772], ["C", 0.1667, 0.6667, 0.3635], ["C", 0.3333, 0.0, 0.3635], ["C", 0.1667, 0.1667, 0.3635], ["C", 0.3333, 0.5, 0.3635], ["C", 0.5, 0.8333, 0.3635], ["C", 0.5, 0.3333, 0.3635], ["C", 0.6667, 0.6667, 0.3635], ["C", 0.8333, 0.0, 0.3635], ["C", 0.6667, 0.1667, 0.3635], ["C", 0.8333, 0.5, 0.3635], ["C", 0.0, 0.8333, 0.3635], ["C", 0.0, 0.3333, 0.3635], ["H", 0.1667, 0.6667, 0.3402], ["H", 0.3333, 0.0, 0.3402], ["H", 0.1667, 0.1667, 0.3402], ["H", 0.3333, 0.5, 0.3402], ["H", 0.5, 0.8333, 0.3402], ["H", 0.5, 0.3333, 0.3402], ["H", 0.6667, 0.6667, 0.3402], ["H", 0.8333, 0.0, 0.3402], ["H", 0.6667, 0.1667, 0.3402], ["H", 0.8333, 0.5, 0.3402], ["H", 0.0, 0.8333, 0.3402], ["H", 0.0, 0.3333, 0.3402], ["Si", 0.0079, 0.5106, 0.9997], ["Si", 0.168, 0.8457, 0.0007], ["Si", 1.0, 0.0009, 0.0007], ["Si", 0.1641, 0.3318, 0.9981], ["Si", 0.3373, 0.6737, 0.0014], ["Si", 0.3373, 0.1723, 0.0005], ["Si", 0.5017, 0.5007, 0.9995], ["Si", 0.6638, 0.8351, 0.0006], ["Si", 0.5011, 0.0052, 0.0006], ["Si", 0.6714, 0.3378, 0.0004], ["Si", 0.8341, 0.6726, 0.9995], ["Si", 0.8349, 0.1703, 0.9988], ["C", 0.1706, 0.6758, 0.014], ["C", 0.3362, 0.0069, 0.0143], ["C", 0.1684, 0.1688, 0.0135], ["C", 0.3336, 0.5012, 0.0119], ["C", 0.5018, 0.8386, 0.0147], ["C", 0.5034, 0.3372, 0.0137], ["C", 0.6655, 0.6685, 0.0135], ["C", 0.8325, 0.0021, 0.0132], ["C", 0.6691, 0.1702, 0.0136], ["C", 0.8376, 0.5063, 0.0131], ["C", 0.9988, 0.8358, 0.0144], ["C", 0.0018, 0.3385, 0.013], ["Si", 0.167, 0.668, 0.0549], ["Si", 0.3338, 0.0012, 0.0551], ["Si", 0.1669, 0.1671, 0.0546], ["Si", 0.333, 0.4997, 0.0541], ["Si", 0.5004, 0.8344, 0.0553], ["Si", 0.5006, 0.334, 0.0548], ["Si", 0.6664, 0.6668, 0.0547], ["Si", 0.8331, 0.0005, 0.0546], ["Si", 0.6674, 0.1673, 0.0547], ["Si", 0.8343, 0.5012, 0.0545], ["Si", 0.9996, 0.8334, 0.055], ["Si", 0.0003, 0.3342, 0.0542], ["C", 0.1667, 0.5, 0.0684], ["C", 0.3333, 0.8333, 0.0684], ["C", 0.1667, 1.0, 0.0684], ["C", 0.3333, 0.3333, 0.0684], ["C", 0.5, 0.6667, 0.0684], ["C", 0.5, 0.1667, 0.0684], ["C", 0.6667, 0.5, 0.0684], ["C", 0.8333, 0.8333, 0.0684], ["C", 0.6667, 1.0, 0.0684], ["C", 0.8333, 0.3333, 0.0684], ["C", 0.0, 0.6667, 0.0684], ["C", 0.0, 0.1667, 0.0684], ["Si", 0.1667, 0.5, 0.1096], ["Si", 0.3333, 0.8333, 0.1096], ["Si", 0.1667, 1.0, 0.1096], ["Si", 0.3333, 0.3333, 0.1096], ["Si", 0.5, 0.6667, 0.1096], ["Si", 0.5, 0.1667, 0.1096], ["Si", 0.6667, 0.5, 0.1096], ["Si", 0.8333, 0.8333, 0.1096], ["Si", 0.6667, 1.0, 0.1096], ["Si", 0.8333, 0.3333, 0.1096], ["Si", 0.0, 0.6667, 0.1096], ["Si", 0.0, 0.1667, 0.1096], ["C", 0.1667, 0.6667, 0.1233], ["C", 0.3333, 0.0, 0.1233], ["C", 0.1667, 0.1667, 0.1233], ["C", 0.3333, 0.5, 0.1233], ["C", 0.5, 0.8333, 0.1233], ["C", 0.5, 0.3333, 0.1233], ["C", 0.6667, 0.6667, 0.1233], ["C", 0.8333, 0.0, 0.1233], ["C", 0.6667, 0.1667, 0.1233], ["C", 0.8333, 0.5, 0.1233], ["C", 0.0, 0.8333, 0.1233], ["C", 0.0, 0.3333, 0.1233], ["Si", 0.1667, 0.6667, 0.1644], ["Si", 0.3333, 0.0, 0.1644], ["Si", 0.1667, 0.1667, 0.1644], ["Si", 0.3333, 0.5, 0.1644], ["Si", 0.5, 0.8333, 0.1644], ["Si", 0.5, 0.3333, 0.1644], ["Si", 0.6667, 0.6667, 0.1644], ["Si", 0.8333, 0.0, 0.1644], ["Si", 0.6667, 0.1667, 0.1644], ["Si", 0.8333, 0.5, 0.1644], ["Si", 0.0, 0.8333, 0.1644], ["Si", 0.0, 0.3333, 0.1644], ["C", 1.0, 0.5, 0.178], ["C", 0.1667, 0.8333, 0.178], ["C", 0.0, 0.0, 0.178], ["C", 0.1667, 0.3333, 0.178], ["C", 0.3333, 0.6667, 0.178], ["C", 0.3333, 0.1667, 0.178], ["C", 0.5, 0.5, 0.178], ["C", 0.6667, 0.8333, 0.178], ["C", 0.5, 1.0, 0.178], ["C", 0.6667, 0.3333, 0.178], ["C", 0.8333, 0.6667, 0.178], ["C", 0.8333, 0.1667, 0.178], ["Si", 1.0, 0.5, 0.2192], ["Si", 0.1667, 0.8333, 0.2192], ["Si", 0.0, 0.0, 0.2192], ["Si", 0.1667, 0.3333, 0.2192], ["Si", 0.3333, 0.6667, 0.2192], ["Si", 0.3333, 0.1667, 0.2192], ["Si", 0.5, 0.5, 0.2192], ["Si", 0.6667, 0.8333, 0.2192], ["Si", 0.5, 1.0, 0.2192], ["Si", 0.6667, 0.3333, 0.2192], ["Si", 0.8333, 0.6667, 0.2192], ["Si", 0.8333, 0.1667, 0.2192], ["C", 0.1667, 0.6667, 0.2329], ["C", 0.3333, 0.0, 0.2329], ["C", 0.1667, 0.1667, 0.2329], ["C", 0.3333, 0.5, 0.2329], ["C", 0.5, 0.8333, 0.2329], ["C", 0.5, 0.3333, 0.2329], ["C", 0.6667, 0.6667, 0.2329], ["C", 0.8333, 0.0, 0.2329], ["C", 0.6667, 0.1667, 0.2329], ["C", 0.8333, 0.5, 0.2329], ["C", 0.0, 0.8333, 0.2329], ["C", 0.0, 0.3333, 0.2329], ["H", 0.1667, 0.6667, 0.2562], ["H", 0.3333, 0.0, 0.2562], ["H", 0.1667, 0.1667, 0.2562], ["H", 0.3333, 0.5, 0.2562], ["H", 0.5, 0.8333, 0.2562], ["H", 0.5, 0.3333, 0.2562], ["H", 0.6667, 0.6667, 0.2562], ["H", 0.8333, 0.0, 0.2562], ["H", 0.6667, 0.1667, 0.2562], ["H", 0.8333, 0.5, 0.2562], ["H", 0.0, 0.8333, 0.2562], ["H", 0.0, 0.3333, 0.2562], ["O", 0.3308, 0.3307, 0.7463], ["Ge", 0.8387, 0.1249, 0.7106], ["N", 0.0928, 0.6669, 0.7229], ["Ge", 0.1848, 0.7043, 0.951], ["N", 0.5345, 0.4211, 0.8098], ["O", 0.9641, 0.6908, 0.676], ["O", 0.6894, 0.1209, 0.7289], ["N", 0.7189, 0.3189, 0.7971], ["O", 0.7225, 0.9853, 0.6819], ["O", 0.1473, 0.3057, 0.9632], ["N", 0.1973, 0.4982, 0.6804], ["N", 0.1739, 0.8616, 0.9633], ["O", 0.639, 0.5727, 0.7377], ["O", 0.277, 0.4225, 0.8025], ["Ge", 0.0238, 0.3833, 0.6616], ["O", 0.9969, 0.9976, 0.9653], ["O", 0.1137, 0.1106, 0.7852], ["Hf", 0.691, 0.278, 0.7057], ["N", 0.672, 0.8425, 0.6324], ["Ge", 0.1527, 0.8318, 0.744], ["O", 0.7986, 0.4443, 0.7392], ["O", 0.6498, 0.5167, 0.9171], ["O", 0.7978, 0.0116, 0.7865], ["O", 0.0115, 0.2981, 0.9047], ["O", 0.5884, 0.0371, 0.9034], ["Hf", 0.6333, 0.8445, 0.8099], ["Ge", 0.9685, 0.3945, 0.8741], ["O", 0.5315, 0.284, 0.7302], ["N", 0.9787, 0.1224, 0.7304], ["Hf", 0.4484, 0.5138, 0.7203], ["O", 0.8696, 0.1483, 0.6333], ["O", 0.1391, 0.5728, 0.7935], ["Ge", 0.8418, 0.5365, 0.652], ["O", 0.5102, 0.493, 0.9629], ["O", 0.1644, 0.1295, 0.9147], ["N", 0.598, 0.7086, 0.8514], ["Hf", 0.2678, 0.0302, 0.9314], ["O", 0.4746, 0.215, 0.9161], ["N", 0.4153, 0.1696, 0.7792], ["Ge", 0.6442, 0.5963, 0.8285], ["O", 0.5383, 0.7245, 0.9098], ["O", 0.4766, 0.4889, 0.6315], ["O", 0.4865, 0.9693, 0.633], ["O", 0.9719, 0.796, 0.7478], ["O", 0.1262, 0.8119, 0.6307], ["O", 0.4007, 0.3799, 0.6801], ["Hf", 0.7736, 0.1713, 0.8121], ["Ge", 0.1197, 0.422, 0.8119], ["Ge", 0.6455, 0.3488, 0.8302], ["O", 0.4984, 0.0006, 0.965], ["N", 0.9604, 0.4738, 0.6357], ["Ge", 0.6097, 0.2021, 0.8917], ["O", 0.976, 0.2702, 0.7925], ["O", 0.4806, 0.6501, 0.6823], ["O", 0.2691, 0.1922, 0.8465], ["O", 0.798, 0.9577, 0.9186], ["O", 0.3407, 0.695, 0.9655], ["O", 0.7211, 0.9978, 0.8432], ["Ge", 0.3356, 0.9999, 0.689], ["O", 0.8245, 0.6628, 0.6298], ["Hf", 0.5233, 0.8457, 0.6611], ["N", 0.2632, 0.0052, 0.7249], ["Hf", 0.521, 0.8853, 0.9338], ["Ge", 0.3491, 0.5068, 0.6566], ["N", 0.7432, 0.5244, 0.8487], ["Hf", 0.6275, 0.3949, 0.7675], ["O", 0.8249, 0.295, 0.8486], ["N", 0.0341, 0.5954, 0.8838], ["N", 0.5326, 0.1939, 0.8561], ["O", 0.3443, 0.1914, 0.6309], ["O", 0.1679, 0.3605, 0.6341], ["N", 0.503, 0.1629, 0.679], ["Ge", 0.4451, 0.6331, 0.8764], ["Ge", 0.2204, 0.7461, 0.8839], ["N", 0.8425, 0.1763, 0.9614], ["Hf", 0.301, 0.2562, 0.803], ["Ge", 0.5503, 0.3682, 0.943], ["Ge", 0.3384, 0.0708, 0.8531], ["O", 0.3519, 0.4505, 0.8849], ["N", 0.2882, 0.8409, 0.7694], ["Ge", 0.3489, 0.1743, 0.7424], ["O", 0.2532, 0.9469, 0.8821], ["N", 0.3362, 0.6177, 0.7366], ["Ge", 0.0337, 0.8656, 0.6568], ["O", 0.8234, 0.6879, 0.9642], ["O", 0.3612, 0.6657, 0.633], ["Hf", 0.8754, 0.6345, 0.719], ["N", 0.8814, 0.2862, 0.6876], ["O", 0.4472, 0.7131, 0.7933], ["N", 0.7852, 0.3573, 0.9005], ["N", 0.0264, 0.533, 0.9614], ["Hf", 0.1631, 0.2618, 0.8764], ["O", 0.3436, 0.7159, 0.8639], ["O", 0.7324, 0.4714, 0.6836], ["Hf", 0.8578, 0.3528, 0.9423], ["Ge", 0.2315, 0.6407, 0.7073], ["Hf", 0.7157, 0.7267, 0.9339], ["Ge", 0.8337, 0.9723, 0.6512], ["Hf", 0.9931, 0.1411, 0.9385], ["O", 0.6515, 0.3634, 0.6331], ["Ge", 0.2993, 0.6745, 0.7718], ["O", 0.8399, 0.7646, 0.8962], ["O", 0.196, 0.0013, 0.6705], ["O", 0.9953, 0.9838, 0.629], ["Hf", 0.825, 0.5715, 0.888], ["O", 0.9038, 0.8954, 0.6764], ["O", 0.3537, 0.8369, 0.6886], ["Ge", 0.399, 0.997, 0.7912], ["O", 0.7389, 0.7346, 0.8032], ["O", 0.5622, 0.0085, 0.8014], ["N", 0.1056, 0.387, 0.8506], ["O", 0.2898, 0.9593, 0.8232], ["Ge", 0.9685, 0.1137, 0.7683], ["N", 0.6805, 0.3436, 0.9629], ["O", 0.3548, 0.182, 0.9642], ["N", 0.2967, 0.8021, 0.9197], ["Ge", 0.4768, 0.2906, 0.657], ["O", 0.6411, 0.8224, 0.9644], ["O", 0.9875, 0.0649, 0.8672], ["Hf", 0.795, 0.9209, 0.8754]]}, "structure_after_r2scan": {"lattice_angstrom": [[9.228, 5.328, 0.0], [-9.228, 5.328, 0.0], [0.0, 0.0, 45.951]], "sites_fractional": [["Si", 0.9942, 0.4941, 0.5979], ["Si", 0.1593, 0.8286, 0.5965], ["Si", 0.9999, 0.9955, 0.5932], ["Si", 0.1641, 0.333, 0.5969], ["Si", 0.3369, 0.665, 0.5967], ["Si", 0.3342, 0.1674, 0.5958], ["Si", 0.4946, 0.4967, 0.5955], ["Si", 0.6669, 0.8312, 0.5955], ["Si", 0.4953, 0.9913, 0.598], ["Si", 0.6607, 0.3325, 0.5971], ["Si", 0.8286, 0.6629, 0.5945], ["Si", 0.8368, 0.1596, 0.5977], ["C", 0.1655, 0.6625, 0.5846], ["C", 0.3306, 0.9968, 0.5838], ["C", 0.1665, 0.1671, 0.583], ["C", 0.3295, 0.497, 0.5823], ["C", 0.499, 0.8304, 0.5821], ["C", 0.4986, 0.3323, 0.5818], ["C", 0.6624, 0.6624, 0.5822], ["C", 0.8334, 0.9971, 0.5813], ["C", 0.666, 0.1638, 0.586], ["C", 0.8304, 0.4959, 0.5829], ["C", 0.9963, 0.8284, 0.5809], ["C", 0.9974, 0.3304, 0.5835], ["Si", 0.1666, 0.6657, 0.5424], ["Si", 0.3329, 0.9992, 0.5422], ["Si", 0.167, 0.1675, 0.5416], ["Si", 0.3324, 0.4995, 0.5415], ["Si", 0.4995, 0.8327, 0.5416], ["Si", 0.5001, 0.3334, 0.5413], ["Si", 0.6656, 0.6659, 0.5414], ["Si", 0.833, 0.9997, 0.5411], ["Si", 0.6667, 0.1661, 0.5429], ["Si", 0.8328, 0.4989, 0.5417], ["Si", 0.9993, 0.8323, 0.5408], ["Si", 0.9995, 0.3329, 0.542], ["C", 0.1667, 0.5, 0.528], ["C", 0.3333, 0.8333, 0.528], ["C", 0.1667, 1.0, 0.528], ["C", 0.3333, 0.3333, 0.528], ["C", 0.5, 0.6667, 0.528], ["C", 0.5, 0.1667, 0.528], ["C", 0.6667, 0.5, 0.528], ["C", 0.8333, 0.8333, 0.528], ["C", 0.6667, 1.0, 0.528], ["C", 0.8333, 0.3333, 0.528], ["C", 0.0, 0.6667, 0.528], ["C", 0.0, 0.1667, 0.528], ["Si", 0.1667, 0.5, 0.4868], ["Si", 0.3333, 0.8333, 0.4868], ["Si", 0.1667, 1.0, 0.4868], ["Si", 0.3333, 0.3333, 0.4868], ["Si", 0.5, 0.6667, 0.4868], ["Si", 0.5, 0.1667, 0.4868], ["Si", 0.6667, 0.5, 0.4868], ["Si", 0.8333, 0.8333, 0.4868], ["Si", 0.6667, 1.0, 0.4868], ["Si", 0.8333, 0.3333, 0.4868], ["Si", 0.0, 0.6667, 0.4868], ["Si", 0.0, 0.1667, 0.4868], ["C", 0.1667, 0.6667, 0.4731], ["C", 0.3333, 0.0, 0.4731], ["C", 0.1667, 0.1667, 0.4731], ["C", 0.3333, 0.5, 0.4731], ["C", 0.5, 0.8333, 0.4731], ["C", 0.5, 0.3333, 0.4731], ["C", 0.6667, 0.6667, 0.4731], ["C", 0.8333, 0.0, 0.4731], ["C", 0.6667, 0.1667, 0.4731], ["C", 0.8333, 0.5, 0.4731], ["C", 0.0, 0.8333, 0.4731], ["C", 0.0, 0.3333, 0.4731], ["Si", 0.1667, 0.6667, 0.432], ["Si", 0.3333, 0.0, 0.432], ["Si", 0.1667, 0.1667, 0.432], ["Si", 0.3333, 0.5, 0.432], ["Si", 0.5, 0.8333, 0.432], ["Si", 0.5, 0.3333, 0.432], ["Si", 0.6667, 0.6667, 0.432], ["Si", 0.8333, 0.0, 0.432], ["Si", 0.6667, 0.1667, 0.432], ["Si", 0.8333, 0.5, 0.432], ["Si", 0.0, 0.8333, 0.432], ["Si", 0.0, 0.3333, 0.432], ["C", 1.0, 0.5, 0.4184], ["C", 0.1667, 0.8333, 0.4184], ["C", 0.0, 0.0, 0.4184], ["C", 0.1667, 0.3333, 0.4184], ["C", 0.3333, 0.6667, 0.4184], ["C", 0.3333, 0.1667, 0.4184], ["C", 0.5, 0.5, 0.4184], ["C", 0.6667, 0.8333, 0.4184], ["C", 0.5, 1.0, 0.4184], ["C", 0.6667, 0.3333, 0.4184], ["C", 0.8333, 0.6667, 0.4184], ["C", 0.8333, 0.1667, 0.4184], ["Si", 1.0, 0.5, 0.3772], ["Si", 0.1667, 0.8333, 0.3772], ["Si", 0.0, 0.0, 0.3772], ["Si", 0.1667, 0.3333, 0.3772], ["Si", 0.3333, 0.6667, 0.3772], ["Si", 0.3333, 0.1667, 0.3772], ["Si", 0.5, 0.5, 0.3772], ["Si", 0.6667, 0.8333, 0.3772], ["Si", 0.5, 1.0, 0.3772], ["Si", 0.6667, 0.3333, 0.3772], ["Si", 0.8333, 0.6667, 0.3772], ["Si", 0.8333, 0.1667, 0.3772], ["C", 0.1667, 0.6667, 0.3635], ["C", 0.3333, 0.0, 0.3635], ["C", 0.1667, 0.1667, 0.3635], ["C", 0.3333, 0.5, 0.3635], ["C", 0.5, 0.8333, 0.3635], ["C", 0.5, 0.3333, 0.3635], ["C", 0.6667, 0.6667, 0.3635], ["C", 0.8333, 0.0, 0.3635], ["C", 0.6667, 0.1667, 0.3635], ["C", 0.8333, 0.5, 0.3635], ["C", 0.0, 0.8333, 0.3635], ["C", 0.0, 0.3333, 0.3635], ["H", 0.1667, 0.6667, 0.3402], ["H", 0.3333, 0.0, 0.3402], ["H", 0.1667, 0.1667, 0.3402], ["H", 0.3333, 0.5, 0.3402], ["H", 0.5, 0.8333, 0.3402], ["H", 0.5, 0.3333, 0.3402], ["H", 0.6667, 0.6667, 0.3402], ["H", 0.8333, 0.0, 0.3402], ["H", 0.6667, 0.1667, 0.3402], ["H", 0.8333, 0.5, 0.3402], ["H", 0.0, 0.8333, 0.3402], ["H", 0.0, 0.3333, 0.3402], ["Si", 0.0073, 0.5081, 0.0001], ["Si", 0.1675, 0.8436, 0.0007], ["Si", 0.0002, 0.9993, 0.0008], ["Si", 0.164, 0.33, 0.9982], ["Si", 0.3373, 0.6717, 0.0014], ["Si", 0.3377, 0.1712, 0.0003], ["Si", 0.5022, 0.5001, 0.9996], ["Si", 0.6639, 0.8327, 0.0007], ["Si", 0.5012, 0.0029, 0.0004], ["Si", 0.6711, 0.3355, 0.0006], ["Si", 0.8342, 0.6706, 0.9999], ["Si", 0.8349, 0.1681, 0.999], ["C", 0.1708, 0.6741, 0.014], ["C", 0.3364, 0.0055, 0.014], ["C", 0.169, 0.1676, 0.0134], ["C", 0.3336, 0.4999, 0.0118], ["C", 0.5018, 0.8367, 0.0146], ["C", 0.5031, 0.336, 0.0137], ["C", 0.6659, 0.6671, 0.0137], ["C", 0.8327, 0.0002, 0.0132], ["C", 0.6687, 0.1679, 0.0137], ["C", 0.8373, 0.5043, 0.0133], ["C", 0.9991, 0.8343, 0.0145], ["C", 0.0019, 0.3366, 0.0132], ["Si", 0.167, 0.6679, 0.0549], ["Si", 0.3338, 0.0011, 0.055], ["Si", 0.1671, 0.1668, 0.0546], ["Si", 0.333, 0.4994, 0.0542], ["Si", 0.5005, 0.8342, 0.0552], ["Si", 0.5004, 0.3337, 0.0549], ["Si", 0.6664, 0.6665, 0.0548], ["Si", 0.8329, 0.0, 0.0546], ["Si", 0.6672, 0.1667, 0.0547], ["Si", 0.8342, 0.5008, 0.0546], ["Si", 0.9996, 0.8332, 0.0551], ["Si", 0.0002, 0.3338, 0.0543], ["C", 0.1667, 0.5, 0.0684], ["C", 0.3333, 0.8333, 0.0684], ["C", 0.1667, 1.0, 0.0684], ["C", 0.3333, 0.3333, 0.0684], ["C", 0.5, 0.6667, 0.0684], ["C", 0.5, 0.1667, 0.0684], ["C", 0.6667, 0.5, 0.0684], ["C", 0.8333, 0.8333, 0.0684], ["C", 0.6667, 1.0, 0.0684], ["C", 0.8333, 0.3333, 0.0684], ["C", 0.0, 0.6667, 0.0684], ["C", 0.0, 0.1667, 0.0684], ["Si", 0.1667, 0.5, 0.1096], ["Si", 0.3333, 0.8333, 0.1096], ["Si", 0.1667, 1.0, 0.1096], ["Si", 0.3333, 0.3333, 0.1096], ["Si", 0.5, 0.6667, 0.1096], ["Si", 0.5, 0.1667, 0.1096], ["Si", 0.6667, 0.5, 0.1096], ["Si", 0.8333, 0.8333, 0.1096], ["Si", 0.6667, 1.0, 0.1096], ["Si", 0.8333, 0.3333, 0.1096], ["Si", 0.0, 0.6667, 0.1096], ["Si", 0.0, 0.1667, 0.1096], ["C", 0.1667, 0.6667, 0.1233], ["C", 0.3333, 0.0, 0.1233], ["C", 0.1667, 0.1667, 0.1233], ["C", 0.3333, 0.5, 0.1233], ["C", 0.5, 0.8333, 0.1233], ["C", 0.5, 0.3333, 0.1233], ["C", 0.6667, 0.6667, 0.1233], ["C", 0.8333, 0.0, 0.1233], ["C", 0.6667, 0.1667, 0.1233], ["C", 0.8333, 0.5, 0.1233], ["C", 0.0, 0.8333, 0.1233], ["C", 0.0, 0.3333, 0.1233], ["Si", 0.1667, 0.6667, 0.1644], ["Si", 0.3333, 0.0, 0.1644], ["Si", 0.1667, 0.1667, 0.1644], ["Si", 0.3333, 0.5, 0.1644], ["Si", 0.5, 0.8333, 0.1644], ["Si", 0.5, 0.3333, 0.1644], ["Si", 0.6667, 0.6667, 0.1644], ["Si", 0.8333, 0.0, 0.1644], ["Si", 0.6667, 0.1667, 0.1644], ["Si", 0.8333, 0.5, 0.1644], ["Si", 0.0, 0.8333, 0.1644], ["Si", 0.0, 0.3333, 0.1644], ["C", 1.0, 0.5, 0.178], ["C", 0.1667, 0.8333, 0.178], ["C", 0.0, 0.0, 0.178], ["C", 0.1667, 0.3333, 0.178], ["C", 0.3333, 0.6667, 0.178], ["C", 0.3333, 0.1667, 0.178], ["C", 0.5, 0.5, 0.178], ["C", 0.6667, 0.8333, 0.178], ["C", 0.5, 1.0, 0.178], ["C", 0.6667, 0.3333, 0.178], ["C", 0.8333, 0.6667, 0.178], ["C", 0.8333, 0.1667, 0.178], ["Si", 1.0, 0.5, 0.2192], ["Si", 0.1667, 0.8333, 0.2192], ["Si", 0.0, 0.0, 0.2192], ["Si", 0.1667, 0.3333, 0.2192], ["Si", 0.3333, 0.6667, 0.2192], ["Si", 0.3333, 0.1667, 0.2192], ["Si", 0.5, 0.5, 0.2192], ["Si", 0.6667, 0.8333, 0.2192], ["Si", 0.5, 1.0, 0.2192], ["Si", 0.6667, 0.3333, 0.2192], ["Si", 0.8333, 0.6667, 0.2192], ["Si", 0.8333, 0.1667, 0.2192], ["C", 0.1667, 0.6667, 0.2329], ["C", 0.3333, 0.0, 0.2329], ["C", 0.1667, 0.1667, 0.2329], ["C", 0.3333, 0.5, 0.2329], ["C", 0.5, 0.8333, 0.2329], ["C", 0.5, 0.3333, 0.2329], ["C", 0.6667, 0.6667, 0.2329], ["C", 0.8333, 0.0, 0.2329], ["C", 0.6667, 0.1667, 0.2329], ["C", 0.8333, 0.5, 0.2329], ["C", 0.0, 0.8333, 0.2329], ["C", 0.0, 0.3333, 0.2329], ["H", 0.1667, 0.6667, 0.2562], ["H", 0.3333, 0.0, 0.2562], ["H", 0.1667, 0.1667, 0.2562], ["H", 0.3333, 0.5, 0.2562], ["H", 0.5, 0.8333, 0.2562], ["H", 0.5, 0.3333, 0.2562], ["H", 0.6667, 0.6667, 0.2562], ["H", 0.8333, 0.0, 0.2562], ["H", 0.6667, 0.1667, 0.2562], ["H", 0.8333, 0.5, 0.2562], ["H", 0.0, 0.8333, 0.2562], ["H", 0.0, 0.3333, 0.2562], ["O", 0.3506, 0.323, 0.7487], ["Ge", 0.8477, 0.1154, 0.7105], ["N", 0.0951, 0.6532, 0.7225], ["Ge", 0.1818, 0.6985, 0.951], ["N", 0.5362, 0.4068, 0.8096], ["O", 0.9677, 0.6987, 0.6768], ["O", 0.7019, 0.1162, 0.7292], ["N", 0.721, 0.3033, 0.7973], ["O", 0.7228, 0.9808, 0.6817], ["O", 0.1473, 0.3026, 0.9632], ["N", 0.2018, 0.4908, 0.6794], ["N", 0.1731, 0.8571, 0.9632], ["O", 0.6469, 0.5645, 0.7358], ["O", 0.2793, 0.4106, 0.8022], ["Ge", 0.029, 0.3746, 0.6602], ["O", 0.9985, 0.9956, 0.9654], ["O", 0.1128, 0.0957, 0.7861], ["Hf", 0.701, 0.2696, 0.7053], ["N", 0.6759, 0.8411, 0.6321], ["Ge", 0.1575, 0.8172, 0.7439], ["O", 0.8029, 0.4339, 0.7396], ["O", 0.6429, 0.5005, 0.9174], ["O", 0.7967, 0.9968, 0.7866], ["O", 0.0121, 0.2859, 0.9039], ["O", 0.5838, 0.0223, 0.9033], ["Hf", 0.6348, 0.8305, 0.8103], ["Ge", 0.9701, 0.3822, 0.8739], ["O", 0.5398, 0.2657, 0.7308], ["N", 0.9827, 0.1059, 0.7309], ["Hf", 0.4557, 0.5033, 0.7194], ["O", 0.8713, 0.1477, 0.6329], ["O", 0.1407, 0.5577, 0.7927], ["Ge", 0.8577, 0.5435, 0.6527], ["O", 0.5146, 0.4926, 0.963], ["O", 0.1665, 0.1237, 0.9148], ["N", 0.5976, 0.6941, 0.8521], ["Hf", 0.2675, 0.0208, 0.9307], ["O", 0.473, 0.201, 0.9161], ["N", 0.4189, 0.1518, 0.7799], ["Ge", 0.642, 0.5805, 0.8289], ["O", 0.5333, 0.7117, 0.9105], ["O", 0.4759, 0.4852, 0.6311], ["O", 0.4855, 0.9637, 0.6329], ["O", 0.9784, 0.7842, 0.7489], ["O", 0.1265, 0.8125, 0.631], ["O", 0.4115, 0.3738, 0.6802], ["Hf", 0.7757, 0.1566, 0.8127], ["Ge", 0.1213, 0.4087, 0.8119], ["Ge", 0.6461, 0.3334, 0.8302], ["O", 0.4984, 0.9959, 0.9648], ["N", 0.9655, 0.4722, 0.6358], ["Ge", 0.6081, 0.1889, 0.8918], ["O", 0.9769, 0.2547, 0.7931], ["O", 0.4858, 0.6447, 0.6819], ["O", 0.2688, 0.1793, 0.8453], ["O", 0.798, 0.949, 0.9189], ["O", 0.339, 0.6905, 0.9654], ["O", 0.7258, 0.9847, 0.8437], ["Ge", 0.3419, 0.9919, 0.6891], ["O", 0.824, 0.6574, 0.6303], ["Hf", 0.5249, 0.8409, 0.6606], ["N", 0.2703, 0.9918, 0.7254], ["Hf", 0.5192, 0.875, 0.9345], ["Ge", 0.3547, 0.5052, 0.6561], ["N", 0.742, 0.5089, 0.849], ["Hf", 0.6325, 0.3803, 0.7677], ["O", 0.824, 0.2823, 0.8491], ["N", 0.0322, 0.5814, 0.8846], ["N", 0.5308, 0.1801, 0.8562], ["O", 0.3442, 0.1859, 0.6309], ["O", 0.1666, 0.3549, 0.6335], ["N", 0.5093, 0.1548, 0.6791], ["Ge", 0.4448, 0.6199, 0.8769], ["Ge", 0.2183, 0.7332, 0.8844], ["N", 0.8429, 0.1736, 0.9615], ["Hf", 0.3037, 0.2453, 0.8014], ["Ge", 0.5411, 0.3533, 0.9438], ["Ge", 0.337, 0.0572, 0.8526], ["O", 0.3527, 0.4367, 0.8849], ["N", 0.2932, 0.825, 0.7691], ["Ge", 0.3575, 0.1597, 0.7429], ["O", 0.2496, 0.9368, 0.8822], ["N", 0.3395, 0.6032, 0.736], ["Ge", 0.0407, 0.8735, 0.6572], ["O", 0.8251, 0.683, 0.9645], ["O", 0.3645, 0.6632, 0.6327], ["Hf", 0.8784, 0.6254, 0.7198], ["N", 0.8925, 0.2766, 0.6874], ["O", 0.4511, 0.6972, 0.7932], ["N", 0.7821, 0.3443, 0.9009], ["N", 0.0246, 0.5274, 0.9617], ["Hf", 0.1649, 0.2475, 0.8759], ["O", 0.3411, 0.7013, 0.8648], ["O", 0.7492, 0.4641, 0.6839], ["Hf", 0.8551, 0.3483, 0.9427], ["Ge", 0.2344, 0.6279, 0.707], ["Hf", 0.708, 0.7092, 0.9347], ["Ge", 0.8358, 0.973, 0.6507], ["Hf", 0.9938, 0.1372, 0.9387], ["O", 0.6484, 0.3555, 0.6332], ["Ge", 0.3033, 0.6581, 0.7715], ["O", 0.8331, 0.747, 0.8969], ["O", 0.2048, 0.0029, 0.6714], ["O", 0.9978, 0.9841, 0.6289], ["Hf", 0.8206, 0.5565, 0.8884], ["O", 0.9137, 0.9078, 0.6767], ["O", 0.3574, 0.828, 0.6887], ["Ge", 0.3997, 0.9788, 0.7917], ["O", 0.7396, 0.7199, 0.8039], ["O", 0.5627, 0.9925, 0.8029], ["N", 0.1057, 0.3735, 0.8504], ["O", 0.2898, 0.9388, 0.8238], ["Ge", 0.9679, 0.0971, 0.7686], ["N", 0.68, 0.3392, 0.9632], ["O", 0.3596, 0.1832, 0.9635], ["N", 0.2946, 0.796, 0.9199], ["Ge", 0.4805, 0.2795, 0.6566], ["O", 0.6391, 0.8145, 0.9646], ["O", 0.9905, 0.0481, 0.8677], ["Hf", 0.7972, 0.9079, 0.8763]]}, "definitions": "The barrier for holes is the channel's valence edge less the insulator's, and that for electrons is the insulator's conduction edge less the channel's. By our own rule, the glass's valence edge passes over one filled level for every 20 anions, which in oxides usually puts it 0.2 to 0.7 eV under the highest, and with nitrogen can put it further. Its conduction edge passes over up to as many empty levels that are spread over fewer than ten atoms.", "run_times": ["r²SCAN and HSE06 on the channel's crystal (8 atoms): 8 s on 16 vCPUs (Intel Xeon).", "melt, quench and vibrations of the glass with PET-MAD, 6 runs (110 atoms): 1,644 to 1,852 s each on 4 vCPUs (AMD EPYC, Intel Xeon).", "r²SCAN relaxation of the glass in the DFT code, with no result: 1,956 s on 16 vCPUs (Intel Xeon).", "r²SCAN relaxation of the glass in the DFT code, 5 runs (110 atoms): 235 to 1,003 s each on 16 vCPUs (AMD EPYC, Intel Xeon).", "levels of the glass in the DFT code, once with HSE06 and twice with dielectric-dependent PBE0, 5 runs (110 atoms): 436 to 1,195 s each on 16 vCPUs (AMD EPYC, Intel Xeon).", "melt and quench of the insulator on the channel with PET-MAD, 10 runs (288 atoms): 1,057 to 2,010 s each on 16 vCPUs (AMD EPYC, Intel Xeon).", "r²SCAN relaxation of the stack in the DFT code, 10 runs (384 atoms): 260 to 846 s each on 16 vCPUs (AMD EPYC, Intel Xeon)."]}